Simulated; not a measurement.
{"formula": "Y(CN2)F", "space_group": "Cmcm", "property": "relaxed structure and formation energy", "method": {"name": "r²SCAN", "program": "dft", "known_error": "On compounds other than oxides and halides in our tests, it missed measured formation enthalpies by 0.06 eV per atom and volumes by 1.6% on average. Its competing phases and elements may have used any of our builds. Put on one zero, their energies agreed within 0.13 meV per atom in nine of ten, but about one magnetic run in fifty ended in another state."}, "notes": ["A learned potential took the relaxation's first steps, and DFT finished it. No distortion of lower symmetry was looked for, except any that an order of spins or orbitals brings, so the crystal may be unstable against one.", "The hull is built from a list of measured and predicted phases of these elements, in the same method. Most of those were relaxed by a learned potential and then loosely by DFT, which in a few left the potential's cell as it was.", "In our tests the cohesive energies of 22 transition metals missed by 0.4 eV per atom on average, and a compound carries its elements' errors in proportion.", "The formation energy is relative to hcp Y (ferromagnetic in r²SCAN, unlike the real metal; the moments lower that metal by about 40 meV per Y atom), graphite, N₂ molecules and F₂ molecules.", "Our list of phases has no other structure of this formula, so none was compared.", "The gap in r²SCAN is typically 20 to 30% too narrow, by our tests."], "structure": {"cell": {"a": 3.49, "b": 9.076, "c": 7.433}, "sites": [["Y", "4c", 0, 0.2688, 0.25], ["C", "4a", 0, 0, 0], ["N", "8f", 0, 0.127, 0.5543], ["F", "4c", 0, 0.612, 0.25]], "relaxed_in": "r²SCAN", "before_relaxation": {"source": "a calculated one from the Alexandria database", "space_group": "Cmcm", "cell": {"a": 3.515, "b": 9.204, "c": 7.496}, "sites": [["Y", "4c", 0, 0.2702, 0.25], ["C", "4a", 0, 0, 0], ["N", "8f", 0, 0.1262, 0.5548], ["F", "4c", 0, 0.6147, 0.25]]}}, "values": {"formation_energy_eV_per_atom": -1.865, "energy_above_hull_meV_per_atom": 17, "cohesive_energy_eV_per_atom": 6.3, "band_gap_eV": 3.29, "gap_is_direct": true, "least_direct_gap_eV": 3.29, "density_g_per_cm3": 4.17, "volume_Å3_per_atom": 11.77, "magnetic_order": "none", "dimensions_of_bonding": 3, "is_polar": false, "nearest_neighbours_Å": {"C–N": 1.22, "Y–F": 2.25}, "neighbours": {"Y": "3 F (2 at 2.25 and 1 at 3.11 Å) and 6 N (4 at 2.46 and 2 at 2.60 Å)", "C": "2 N at 1.22 Å (180° apart)", "N": "1 C at 1.22 Å and 3 Y (2 at 2.46 and 1 at 2.60 Å)", "F": "3 Y (2 at 2.25 and 1 at 3.11 Å, the nearest two 102° apart)"}, "shortest_distances_of_other_pairs_Å": {"Y–C": 3.07, "Y–Y": 3.49}, "lowest_mixture_of_other_formulas": [{"formula": "Y2(CN2)3", "space_group": "C2/m", "share_of_atoms": 0.733, "formation_energy_eV_per_atom": -0.935, "structure_is_by_analogy": true}, {"formula": "YF3", "space_group": "Pnma", "share_of_atoms": 0.267, "formation_energy_eV_per_atom": -4.486, "structure_is_from": "the Materials Project"}], "energy_above_that_mixture_meV_per_atom": 17}, "notes_on_the_results": {"notes": ["Through its 6 N and 3 F, Y shares faces with 2 Y, edges with 4 Y, and corners with 4 Y. That count leaves out C.", "The relaxed crystal is itself among the listed phases, one built by analogy with a form of LaCN₂F.", "No moments survive from a start with parallel spins.", "The band gap is direct, at the zone-boundary point k = (0, 1, 0). Here k is in the reciprocal axes of the conventional cell."]}, "run_times": {"relaxation_and_ground_state": ["The learned potential PET-MAD, first guess at the structure, which DFT may not use (10 atoms): 13 s on 4 vCPUs (AMD EPYC).", "r²SCAN single point, 2 runs (10 atoms): 8 s (80 k-points, spin-polarised) and 9 s (384 k-points) on 4 vCPUs (AMD EPYC).", "r²SCAN relaxation (10 atoms, 80 k-points, 7 steps): 11 s on 4 vCPUs (AMD EPYC).", "r²SCAN single point with band energies, 2 runs (10 atoms, 80 k-points): 6 s (bands at 4 k-points) and 10 s (bands at 99 k-points) on 4 vCPUs (AMD EPYC).", "Together these used 3.8 vCPU-minutes."]}}